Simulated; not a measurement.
{"formula": "LiYS2", "space_group": "R-3m", "property": "Seebeck coefficient against doping and temperature", "of": {"carriers": "holes"}, "method": {"name": "Boltzmann equation at a constant relaxation time, on r²SCAN's bands with spin–orbit coupling", "program": "The DFT code and BoltzTraP2 26.3.1", "known_error": "In our only tests with gaps over 1 eV in r²SCAN, on three oxides and TiCoSb, whose gaps reach 2.2 eV, it fell short of all 14 measured coefficients, typically by a third."}, "notes": ["BoltzTraP2 interpolated the bands from 298 k-points that symmetry leaves distinct, and misses further points near the edges by about 2 meV.", "Each mass is that of one parabolic band with as many holes and the same conductivity or Seebeck coefficient.", "The values without an axis are for grains of all orientations side by side.", "While one sign of carrier conducts, the coefficient depends on how the relaxation time changes with energy, and not on its length. The second set of values has scattering in proportion to the density of states, which in doped crystals missed measurements by more, nearly always falling short, and sometimes had the wrong sign.", "Doping only moves the Fermi level in the static crystal's bands, which is crude at 10²¹ per cm³. Phonon drag and polarons are left out, and whether the crystal can be so doped or so heated isn't calculated.", "The remaining notes are on the crystal's structure and ground state.", "The gap in r²SCAN is typically 20 to 30% too narrow, by our tests."], "caution": "Some of these results are doubtful; see the notes after them.", "structure": {"cell": {"a": 3.909, "c": 18.524}, "sites": [["Li", "3a", 0, 0, 0], ["Y", "3b", 0, 0, 0.5], ["S", "6c", 0, 0, 0.2499]], "relaxed_in": "r²SCAN", "starting_structure": "a calculated one from the Materials Project"}, "values": {"net_doping_per_cm3": [1e+18, 1e+19, 1e+20, 1e+21], "seebeck_coefficient_microvolt_per_K": {"300 K": [574, 376, 179, 52], "600 K": [650, 452, 256, 106], "900 K": [711, 513, 318, 153]}, "seebeck_coefficient_with_scattering_by_density_of_states_microvolt_per_K": {"300 K": [562, 364, 164, 8], "600 K": [613, 414, 215, 41], "900 K": [651, 453, 255, 76]}, "seebeck_coefficient_by_axis_microvolt_per_K": {"a": {"300 K": [610, 411, 211, 72], "600 K": [694, 496, 299, 136], "900 K": [757, 559, 362, 183]}, "c": {"300 K": [560, 362, 164, 29], "600 K": [622, 424, 227, 68], "900 K": [670, 472, 276, 107]}}, "conductivity_over_relaxation_time_1e18_per_ohm_m_s": {"300 K": [0.028, 0.28, 2.8, 24], "600 K": [0.027, 0.27, 2.6, 23], "900 K": [0.025, 0.25, 2.5, 23]}, "conductivity_over_relaxation_time_by_axis_1e18_per_ohm_m_s": {"a": {"300 K": [0.012, 0.12, 1.3, 19], "600 K": [0.015, 0.15, 1.6, 20], "900 K": [0.018, 0.18, 1.8, 20]}, "c": {"300 K": [0.061, 0.61, 5.8, 33], "600 K": [0.05, 0.49, 4.7, 30], "900 K": [0.039, 0.39, 3.8, 27]}}, "fermi_level_below_the_valence_band_top_eV": {"300 K": [-0.12, -0.06, 0.01, 0.19], "600 K": [-0.28, -0.16, -0.03, 0.17], "900 K": [-0.47, -0.29, -0.1, 0.14]}, "conductivity_mass_in_electron_masses": {"300 K": [0.99, 0.99, 1.0, 1.2], "600 K": [1.1, 1.1, 1.1, 1.2], "900 K": [1.1, 1.1, 1.1, 1.3]}, "seebeck_mass_in_electron_masses": {"300 K": [1.9, 1.9, 1.7, 1.8], "600 K": [1.7, 1.7, 1.7, 1.9], "900 K": [1.8, 1.8, 1.8, 2.1]}, "highest_power_factor_over_relaxation_time_1e10_W_per_m_K2_s": {"300 K": 9.1, "600 K": 26, "900 K": 53}, "doping_at_that_power_factor_per_cm3": {"300 K": 1e+20, "600 K": 1e+21, "900 K": 1e+21}, "seebeck_coefficient_at_that_power_factor_microvolt_per_K": {"300 K": 166, "600 K": 106, "900 K": 153}, "gap_of_these_bands_eV": 2.36}, "ground_state": {"method": "r²SCAN", "program": "dft", "energy_above_hull_meV_per_atom": 0, "magnetic_order": "none"}, "notes_on_the_results": {"notes": ["The bands have a gap of 2.36 eV, against a gap of 2.37 eV without spin–orbit coupling.", "Within 0.3 eV of their top, the valence bands have maxima at Γ (one valley), at Γ (one valley, 0.13 eV lower) and at Γ (one valley, 0.22 eV lower).", "The highest power factor is sought among the dopings of 10¹⁷ to 10²¹ per cm³ that give the coefficient the carriers' own sign, and leave the Fermi level within 0.5 eV of the gap. At 600 and 900 K it is still rising at one of those limits."]}, "run_times": {"this_property": ["r²SCAN+SOC single point with band energies (4 atoms, 108 k-points, bands at 58 k-points): 12 s on 4 vCPUs (AMD EPYC).", "r²SCAN+SOC single point with band energies, 2 runs (4 atoms, 108 k-points): 7 s (bands at 148 k-points) and 7 s (bands at 132 k-points) on 16 vCPUs (AMD EPYC).", "BoltzTraP2, band interpolation and Boltzmann transport (4 atoms, 4 bands, 298 irreducible k-points): 6 s on 4 vCPUs (AMD EPYC).", "BoltzTraP2, band interpolation and search for valleys (4 atoms, 4 bands, 298 irreducible k-points): 4 s on 4 vCPUs (AMD EPYC).", "Together these used 5.2 vCPU-minutes."]}}